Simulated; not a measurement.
{"formula": "Er2NiSn6", "space_group": "Cmmm", "property": "optical response and colour of a metal", "method": {"name": "r²SCAN", "program": "our DFT code", "known_error": "In our tests on 21 metals, its reflectance near 633 nm missed the measured one by 4 percentage points in the median, but by 19 to 28 in copper, TiN and AuAl₂, and in an earlier test by 38 in VN."}, "notes": ["The spectrum is that of independent particles, without local fields or spin–orbit coupling. The free electrons' damping isn't calculated, but taken as 0.1 eV. The transitions between bands are smeared by 0.1 eV, and their lifetimes, which would smooth peaks and dips, are left out.", "A reflectance is a flat surface's at normal incidence, and the colour is that of its mirror reflection in daylight. They and ε are means over polarisations. The film is free-standing and has that mean ε, and the sunlight is AM1.5G. The sphere is far smaller than the wavelength, and a value for a range is a mean over photon energy. The dip is the lowest clear local minimum from 390 to 750 nm, and its place is only rough.", "The 4f electrons of Er are held in the core, so every transition from or to them is missing.", "The lowest plasmon is taken as the first energy at which ε₁ rises through zero with an ε₂ under 2, or under 5 if that zero is sharp. The strongest peak of energy loss can lie far higher. Over 8 eV ε₁ often grazes zero, so the plasmon can be many eV wide, and another zero could have counted. Its energy hasn't been tested against measurement.", "The remaining notes are on the crystal's structure and ground state.", "Er is calculated as trivalent, with its 4f electrons held in the core, so their moment and levels are left out. Its PAW file is pslibrary's, regenerated with an added f projector that was set by agreement with VASP.", "The ground state's values with spin–orbit coupling are our DFT code's without it, plus the changes that VASP finds in r²SCAN, since our DFT code can't add it with our PAW files that hold 4f electrons in the core."], "structure": {"cell": {"a": 4.311, "b": 22.658, "c": 4.369}, "sites": [["Er", "4i", 0, 0.1761, 0], ["Ni", "2c", 0.5, 0, 0.5], ["Sn", "4i", 0, 0.4312, 0], ["Sn", "4j", 0, 0.0696, 0.5], ["Sn", "4j", 0, 0.294, 0.5]], "relaxed_in": "r²SCAN", "starting_structure": "a calculated one from the Materials Project"}, "values": {"unscreened_plasma_energy_of_free_electrons_eV": 4.6, "least_unscreened_plasma_energy_over_polarisations_eV": 2.72, "polarisation_of_plasmon_and_onset": "along a", "lowest_plasmon_eV": 14.28, "interband_onset_eV": null, "reflectance_percent": {"450 nm": 54, "550 nm": 57, "633 nm": 61, "650 nm": 62}, "permittivity_at_633_nm": {"ε1": -4.7, "ε2": 24}, "dip_in_reflectance": {"wavelength_nm": 460, "reflectance_percent": 54}, "interband_ε2": {"0.5 eV": 55, "0.75 eV": 50, "1 eV": 33, "1.25 eV": 30, "1.5 eV": 32, "2 eV": 23, "3 eV": 18, "5 eV": 7.8}, "plasmonic_quality_−ε1/ε2_at_633_nm": 0.19, "colour_CIELAB": {"L*": 81, "a*": 2, "b*": 3, "C*": 4}, "sunlight_absorbed_by_an_opaque_piece_percent": 38, "daylight_through_a_10_nm_film_percent": 20, "width_of_hyperbolic_range_eV": 0.0, "absorption_of_a_small_sphere_in_water_um2_per_um3": {"400 to 700 nm": 13, "700 to 1350 nm": 4.2}, "mean_interband_ε2_from_800_to_2500_nm": 39}, "ground_state": {"method": "r²SCAN", "program": "our DFT code", "energy_above_hull_meV_per_atom": 0, "magnetic_order_without_4f_moments": "none"}, "notes_on_the_results": {"notes": ["The free electrons' plasma energy is 4.60 eV (5.6 along a, 2.7 along b and 5.0 along c). The plasmon is given for light polarised along a, where the crystal conducts best. With the transitions between bands, the lowest plasmon lies at 14.28 eV, where that polarisation's ε₁ rises through zero and ε₂, with the free electrons' part, is 0.24.", "For light polarised along a, the ε₂ of the transitions between bands is already over 1 at 0.3 eV, the lowest energy that is looked at, so no onset is given. A clear window, in which it stays under 1 just above the plasmon, is looked for only where the plasmon lies under 5 eV.", "At 633 nm, by axis, ε is −8.4 + 23i along a, 1.2 + 30i along b and −7.0 + 21i along c. Depending on the polarisation, it reflects 64% along a, 59% along b and 62% along c, a contrast of 4 points by the unrounded values.", "The absorption of a small sphere of it in water has no strong, clear peak between 0.5 and 5 eV, but rises to 67 μm² per μm³ by 5 eV. The sphere's plasmon needs ε₁ near −3.5 and a small ε₂.", "From 1.03 eV to 2.18 eV, ε₁ is negative for one polarisation and positive for another, and that is the widest of several such stretches. But to count as hyperbolic it has to be larger in size than ε₂ in both, and no such range is 0.05 eV wide. Within that stretch it comes nearest at 1.60 eV, where ε is −8.0 + 31i along a, 11 + 36i along b and −8.8 + 30i along c."]}, "run_times": {"this_property": ["Our DFT code, r²SCAN single point with independent-particle optics (9 atoms, 280 k-points, 75 empty bands): 19 min on 4 vCPUs (AMD EPYC)."]}}